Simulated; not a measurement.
{"formula": "C8H18Cl2N2O2Zn", "space_group": "P-1", "property": "band gap under pressure", "method": {"name": "r²SCAN+rVV10, from cells of slightly less and more volume with the shape and atoms relaxed, at 0 K", "program": "dft", "known_error": "In our tests of r²SCAN on nine mostly stiff crystals without moments, the gap's dE/d ln V was on average 1.0 eV from the measured one and its dE/dP 7 meV per GPa, though a soft crystal's error per GPa can be many times that."}, "notes": ["Its molecules, chains or layers are only weakly bound to one another, so the modulus, and any slope per GPa, is rough.", "The remaining notes are on the crystal's structure and ground state.", "In a crystal of molecules, the gap in r²SCAN+rVV10 was typically 35 to 45% narrower than by G₀W₀ in our tests."], "structure": {"cell": {"a": 8.217, "b": 8.155, "c": 9.388, "alpha": 90.32, "beta": 103.83, "gamma": 100.72}, "sites": [["N", "2i", 0.1449, 0.3503, 0.1562], ["N", "2i", 0.1967, 0.8145, 0.7018], ["H", "2i", -0.0104, 0.7984, 0.5175], ["H", "2i", 0.1028, 0.1457, 0.0064], ["H", "2i", 0.0952, 0.0318, 0.7085], ["H", "2i", 0.1068, 0.6351, 0.5249], ["H", "2i", 0.1669, 0.4317, 0.077], ["H", "2i", 0.1581, 0.0993, 0.1953], ["H", "2i", 0.1659, 0.8396, 0.3338], ["H", "2i", 0.237, 0.5449, 0.3188], ["H", "2i", 0.238, 0.3389, 0.3832], ["H", "2i", 0.2871, 0.0298, 0.8438], ["H", "2i", 0.3163, 0.7845, 0.7217], ["H", "2i", 0.3327, 0.2235, 0.6432], ["H", "2i", 0.3525, 0.8336, 0.4755], ["H", "2i", 0.399, 0.2974, 0.0264], ["H", "2i", 0.4042, 0.0921, 0.0905], ["H", "2i", 0.4531, 0.0609, 0.6564], ["H", "2i", 0.475, 0.5246, 0.2044], ["H", "2i", 0.4633, 0.5196, 0.6075], ["Zn", "2i", 0.1055, 0.6643, 0.8476], ["C", "2i", 0.1177, 0.7694, 0.5439], ["C", "2i", 0.1854, 0.1893, 0.1143], ["C", "2i", 0.2252, 0.8671, 0.4506], ["C", "2i", 0.2209, 0.9976, 0.7289], ["C", "2i", 0.2637, 0.4222, 0.2969], ["C", "2i", 0.3236, 0.0889, 0.629], ["C", "2i", 0.3716, 0.2121, 0.1116], ["C", "2i", 0.4473, 0.4366, 0.2874], ["O", "2i", 0.244, 0.0426, 0.4782], ["O", "2i", 0.4784, 0.2773, 0.2513], ["Cl", "2i", 0.1427, 0.41, 0.7862], ["Cl", "2i", 0.265, 0.7652, 0.0698]], "relaxed_in": "r²SCAN+rVV10", "starting_structure": "a measured one from the Crystallography Open Database"}, "values": {"gap_slope_with_pressure_meV_per_GPa": 139, "gap_slope_with_log_volume_eV": -1.99, "least_direct_gap_slope_with_log_volume_eV": -1.99, "hydrostatic_bulk_modulus_GPa": 14.3}, "ground_state": {"method": "r²SCAN+rVV10", "program": "dft", "energy_above_hull_meV_per_atom": 162, "band_gap_eV": 5.37, "magnetic_order": "none"}, "notes_on_the_results": {"notes": ["With 2% less and more volume (steps of 0.02 in ln V), and the shape and atoms relaxed, the pressure changes by +0.31 and −0.26 GPa, which is a bulk modulus of 14.3 GPa. Each 1% of volume changes a by 0.28%, b by 0.33% and c by 0.32%, and the angles too.", "The r²SCAN+rVV10 gap changes by +40 meV when squeezed and by −39 meV when stretched, so dE/d ln V is −1.99 eV and dE/dP is 139.0 meV per GPa.", "The gap stays direct, so the least direct gap has nearly the same slope.", "The remaining notes are on the crystal's structure and ground state.", "Its volume ends 5% smaller than in the measured structure from which it began. The calculation leaves out thermal and zero-point expansion."]}, "run_times": {"this_property": ["r²SCAN+rVV10 relaxation in a fixed cell, 11 runs (66 atoms, 72 k-points): from 47 s (4 steps) to 3.7 min (8 steps) on 16 vCPUs (Intel Xeon), summing to 22 min.", "r²SCAN+rVV10 single point with band energies, 3 runs (66 atoms, 18 k-points): from 25 s (bands at 61 k-points) to 32 s (bands at 55 k-points) on 16 vCPUs, summing to 89 s.", "Together these used 6.2 vCPU-hours."]}}